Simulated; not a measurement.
{"formula": "Bi2SiO5", "space_group": "C2/c", "property": "lattice thermal conductivity", "of": {"temperature_K": 600}, "method": {"name": "the phonons' Boltzmann equation with three-phonon, four-phonon and isotope scattering, and wave-like tunnelling between branches, on forces from r²SCAN", "program": "The DFT code, phono3py 4.13 and FourPhonon 1.3, with our own scripts for the force constants", "known_error": "In our tests near 300 K, some in PBEsol, crystals that were too anharmonic for this method or had imaginary modes came out at 0.3 to 4 times the measured value."}, "notes": ["The crystal is taken as perfectly ordered, and any mixing of its elements on one kind of site, as in a solid solution, would usually lower the conductivity, and greatly if their masses differ widely.", "An element's sites are numbered in the order in which the structure lists them.", "Wavevectors q are in the reciprocal axes of the conventional cell.", "The vibrations are calculated without spin–orbit coupling, which can shift them with such heavy atoms.", "The remaining notes are on the crystal's structure and ground state.", "With spin–orbit coupling a gap in r²SCAN is usually too narrow, so it needn't be nearer the real one than the gap without."], "caution": "Some of these results are doubtful; see the notes after them.", "values": {"conductivity_W_per_m_K": null}, "structure": {"cell": {"a": 14.447, "b": 6.884, "c": 11.095, "beta": 121.52}, "sites": [["Bi", "8f", 0.0471, 0.2461, 0.4877], ["Bi", "8f", 0.1474, 0.109, 0.8406], ["Si", "8f", 0.1802, 0.4176, 0.3211], ["O", "8f", 0.0208, 0.0788, 0.9004], ["O", "8f", 0.0987, 0.5223, 0.1707], ["O", "8f", 0.1269, 0.2117, 0.3286], ["O", "8f", 0.1932, 0.4461, 0.9505], ["O", "8f", 0.1998, 0.1151, 0.6569]], "relaxed_in": "r²SCAN", "starting_structure": "a calculated one from the Alexandria database"}, "ground_state": {"method": "r²SCAN", "program": "dft", "energy_above_hull_meV_per_atom": 49, "magnetic_order": "none"}, "notes_on_the_results": {"notes": ["The conductivity isn't settled, since at 600 K the calculated widths of its phonons are on average 16.2% of their frequencies, counting none as over 100%, and we trust this perturbation theory only up to 8%. The fitted force constants give no imaginary phonon.", "The solution itself came to 1.08 W/(m K), as a mean over directions. That and the figures below may be far off, and count as no values. In our tests, crystals that were too anharmonic mostly came out at 0.4 to 0.9 times their measured conductivities, but CuI at 4 times. The force constants were fitted to the forces in 70 randomly displaced supercells, with Born charges found by perturbation theory with r²SCAN.", "By direction, the solution came to 1.09 W/(m K) along a, 1.05 along b and 1.13 along c, and its principal values are 1.05, 1.05 and 1.14. The lowest lies 13° from the normal to b and c.", "The heat capacity is 2.59 MJ/(m³ K). In displacements as large as classical thermal motion's, the cubic forces are 20% of the harmonic ones. The strongest bonds set that figure, which says little of a loosely held atom. Over all the modes, most of which carry little heat, the phonons' widths are on average 16.2% of their frequencies. Four-phonon collisions make 30% of the scattering of those that carry the heat.", "Half of the heat is carried by phonons below 67 cm⁻¹, and nine tenths below 470, in a spectrum that reaches 982 and whose widest gap runs from 549 to 842. Half is carried by free paths of over 0.44 nm, in modes that hold 5.4% of the heat capacity. Half is carried by phonons that are faster than 1.5 km/s, and half by those that live longer than 0.45 ps. These medians follow whichever modes still carry the heat, so more scattering can raise them.", "By frequency, in steps of 100 cm⁻¹ from zero, the shares of the heat are 57, 12, 9, 8, 7 and 3%, with 4% above 600. By branch, counted from the lowest at each wavevector, the first 6 carry 14, 18, 8, 2, 1 and 2%, and the other 90 together 55%.", "These are the 8 modes with the largest shares of the heat on this mesh of 210 wavevectors, each with its number of equivalent wavevectors, its frequency, speed and lifetime, and their joint share: branch 2 at q = (1/3, 0, −1/5), ×2, 17 cm⁻¹, 2.6 km/s, 6.3 ps, 3.3%; branch 2 at q = (0, 0, 1/5), ×2, 17 cm⁻¹, 2.5 km/s, 7.1 ps, 2.9%; branch 3 at q = (0, 0, 1/5), ×2, 23 cm⁻¹, 3.3 km/s, 2.9 ps, 2.1%; branch 1 at q = (1/3, 1/7, −1/5), ×4, 22 cm⁻¹, 1.9 km/s, 4.2 ps, 1.8%; branch 2 at q = (0, 1/7, 1/5), ×4, 21 cm⁻¹, 2.2 km/s, 3.2 ps, 1.8%; branch 1 at q = (0, 1/7, 0), ×2, 13 cm⁻¹, 1.8 km/s, 8.4 ps, 1.8%; branch 1 at q = (1/3, 0, −1/5), ×2, 15 cm⁻¹, 1.6 km/s, 8.4 ps, 1.7%; branch 2 at q = (0, 1/7, 0), ×2, 15 cm⁻¹, 2.1 km/s, 4.8 ps, 1.5%. The modes nearest Γ also stand for the longer waves that the mesh misses, so their shares, and those of the lowest frequencies, depend on the mesh. The four-phonon rates are sampled at random, so the lifetime and share of a mode that is scattered mostly that way can be far off.", "It would be 10% higher without four-phonon scattering, the same with one isotope of each element, and the same by relaxation times, which treat every collision as resisting the flow. Tunnelling between modes gives 80% of it, or 0.86 W/(m K), which is left out of the shares of the heat above. Our own correction for the longest sound waves, which phono3py's mesh samples poorly, gives 2% of the conductivity. In grains of 100 nm, whose walls scatter every phonon, it is 1.07 W/(m K), or 99% as much. That includes 0.86 W/(m K) of tunnelling, which was calculated again with the walls' scattering added to the modes' widths. Of the heat in those grains, tunnelling aside, half is carried below 75 cm⁻¹ and nine tenths below 473, and the lowest three branches carry 38%. With tunnelling, the conductivity within such a grain is 1.08 W/(m K) along a, 1.05 along b and 1.13 along c. Tunnelling isn't calculated again for the mean values without four-phonon scattering and with one isotope of each element, but is held at 0.86 W/(m K).", "By the fitted force constants, the lowest optical mode at Γ is 40 cm⁻¹, with 81% of its kinetic energy on Bi (53% on Bi1 and 27% on Bi2) and 18% on O; and the lowest mode of the waves that double the cell, at q = (0, 0, 1/2), is 30 cm⁻¹, with 76% of its kinetic energy on Bi (45% on Bi2 and 31% on Bi1) and 18% on O. Under 40 cm⁻¹ the fit can be off by tens of cm⁻¹, and can hide a weak instability. A mode can be low because its atoms are heavy, so these shares needn't show which atom is held most loosely.", "At 600 K its phonons are strongly damped. Heat then also shifts their frequencies, which is left out, and can change the value by a third or more.", "A separate calculation of its harmonic spectrum, by frozen waves, found no imaginary mode at its own wavevectors.", "The remaining notes are on the crystal's structure and ground state.", "The crystal's relaxation moved far from the starting structure.", "Another structure of this formula, one from the Materials Project in space group Cmc2_1, lies 38 meV per atom below the crystal.", "Without spin–orbit coupling, a wide gap in r²SCAN of an oxide of Bi is typically within about 10% of the measured edge of absorption."]}, "run_times": {"this_property": ["Drawing of randomly displaced supercells: 4 s on 4 vCPUs (Intel Xeon).", "r²SCAN single point, 74 runs: from 8 s (96 atoms, 2 k-points) to 50 s (160 atoms, 6 k-points) on 16 vCPUs, summing to 23 min.", "r²SCAN DFPT permittivity and Born charges with their ground state (32 atoms, 24 k-points, further k-points of its own for the field's response): 17 s on 16 vCPUs (AMD EPYC).", "phono3py and FourPhonon, phonon Boltzmann transport with three-phonon scattering and randomly sampled four-phonon processes, after a fit of force constants to given forces (32 atoms, 210 three-phonon q-points): 13 min on 16 vCPUs (Intel Xeon).", "Together these used 9.7 vCPU-hours."]}}